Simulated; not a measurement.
{"material": "amorphous Zn₅₇Sn₄₃ oxide", "family": "amorphous oxide semiconductors", "design": {"base": "Sn", "second": "Zn", "second_percent": 57, "third": null, "third_percent": 0, "fourth": null, "fourth_percent": 0}, "nominal_atomic_percent": {"O": 58.85, "Sn": 17.7, "Zn": 23.46}, "method": "One cell of this glass, which learned potentials quenched from the melt and DFT then relaxed. One cell's values scatter about the glass's. Springs kept the hot anions from pairing. So fast a quench leaves more disorder than a real glass has, and the composition may really crystallise or unmix. VASP then calculated the cells in r²SCAN+rVV10 at one k-point, without spin. A learned potential proposes how the ions follow a strain or a field, and directions in which it slides are pinned. That can leave one cell's modulus a fifth too high. The moduli are Voigt's averages, an upper bound. Neighbours are counted within 1.32 times the cation's usual distance to its three nearest anions, and their means are over the cations. The mean bond length averages each kind of bond's median. The formation energy is from the elements' crystals and molecules, with no correction. The electrons' responses are plain r²SCAN's. The spectrum is of independent electrons on a finer mesh, with the empty bands raised by HSE06's shift. Tauc's line is fitted where α is 30,000 to 200,000 per cm, and no gap is given where it ends well below the cells' lowest transitions. The index is at 633 nm, from ε∞ in a finite field, with that spectrum's dispersion.", "check_against_measurements": {"summary": "Against measurements on dense films and bulk glasses of oxides and oxynitrides, this method's mean error, and its root-mean-square error in a change, were: density 1% low and 5% (45 cases); Young's modulus 18% low and 21% (29 cases); index 1% high and 3% (34 cases); dielectric constant κ 3% low and 37% (76 cases); Tauc gap 13% low and 23% (31 cases, and 1 with no value). Over amorphous materials of all sorts, they were 1% high and 2% for 50 bond lengths, and 1% high and 13% for 53 coordination numbers. No formation energy or thermal conductivity was compared.", "properties": {"density": {"bar": "met", "least_change_taken_as_resolved": "12%"}, "Young's modulus": {"bar": "missed, with an error in a change of 21% (23% among films), against a bar of 11% and 64% for predicting no change", "least_change_taken_as_resolved": "26%"}, "refractive index": {"bar": "missed, with an error in a change of 4.1% among films, against a bar of 3.5% and 19% for predicting no change", "least_change_taken_as_resolved": "7%"}, "dielectric constant κ": {"bar": "missed, with an error in a change of 37% (45% among films), against a bar of 15% and 90% for predicting no change", "least_change_taken_as_resolved": "57%"}, "mean bond length": {"bar": "missed, with an error in a change of 2.7% among films, against a bar of 2% and 22% for predicting no change", "least_change_taken_as_resolved": "4%"}, "mean coordination number": {"bar": "missed, with an error in a change of 13% (15% among films), against a bar of 10% and 69% for predicting no change", "least_change_taken_as_resolved": "17%"}}}, "atoms_in_the_cell": {"O": 60, "Sn": 18, "Zn": 24}, "density_g_per_cm3": 6.176, "youngs_modulus_gpa": 117.801, "mean_coordination": 5.0, "mean_bond_length_angstrom": 2.037, "formation_energy_ev_per_atom": -1.66, "bulk_modulus_gpa": 110.503, "shear_modulus_gpa": 44.543, "failures": [], "structure_from_the_learned_potential": {"cubic_cell_side_angstrom": 10.792, "positions_angstrom": {"O": [[2.507, 1.241, 0.732], [5.748, 5.284, 2.882], [9.61, 0.218, 5.183], [0.601, 3.021, 3.825], [1.701, 9.242, 10.368], [3.99, 8.965, 4.429], [8.094, 9.333, 2.619], [8.691, 2.491, 10.395], [0.344, 5.356, 2.467], [0.261, 0.359, 2.385], [3.965, 3.878, 10.404], [4.813, 0.632, 5.266], [7.039, 9.884, 10.126], [5.609, 2.59, 2.48], [0.246, 7.776, 7.372], [4.953, 5.997, 7.857], [7.273, 4.11, 8.233], [8.238, 5.123, 5.828], [1.042, 10.235, 7.728], [5.285, 10.56, 1.74], [2.912, 0.674, 3.355], [3.485, 9.671, 6.815], [5.882, 7.937, 2.792], [1.141, 9.481, 4.749], [2.292, 5.04, 7.363], [3.61, 6.196, 1.55], [8.068, 3.846, 2.551], [6.11, 7.284, 5.512], [2.84, 8.647, 1.949], [9.324, 7.977, 5.271], [5.396, 4.256, 5.752], [10.743, 7.87, 2.113], [6.014, 1.819, 10.45], [8.403, 6.514, 3.247], [10.288, 2.577, 6.853], [7.498, 7.436, 0.637], [9.664, 10.135, 0.151], [10.598, 0.965, 9.372], [2.958, 3.639, 2.634], [9.303, 9.665, 7.923], [1.645, 6.007, 10.429], [3.087, 7.672, 8.843], [3.082, 6.102, 4.494], [4.865, 2.015, 8.123], [1.776, 1.394, 5.979], [8.524, 1.255, 1.945], [7.012, 9.749, 5.149], [10.025, 7.64, 10.159], [2.003, 2.732, 8.871], [7.266, 2.386, 5.358], [3.984, 10.767, 9.73], [4.828, 8.147, 10.723], [0.294, 2.85, 1.156], [7.902, 6.981, 7.809], [0.156, 5.663, 5.4], [6.41, 4.381, 0.441], [7.349, 0.876, 7.741], [10.154, 5.042, 8.167], [5.869, 9.215, 7.922], [9.137, 5.209, 0.46]], "Sn": [[4.031, 7.327, 3.224], [2.887, 7.585, 0.136], [10.779, 6.3, 0.693], [10.505, 9.405, 6.194], [2.813, 10.621, 5.169], [0.986, 1.497, 7.834], [10.111, 1.224, 0.625], [5.279, 9.202, 5.985], [5.819, 0.369, 9.017], [7.184, 2.491, 1.13], [4.515, 4.295, 1.553], [7.451, 5.679, 1.675], [6.595, 5.643, 6.86], [10.723, 9.37, 9.398], [9.574, 6.406, 6.783], [7.492, 8.054, 4.128], [1.752, 2.022, 2.38], [6.312, 9.023, 1.071]], "Zn": [[3.508, 10.442, 0.966], [8.371, 3.312, 6.686], [3.428, 1.929, 9.955], [0.587, 4.29, 6.776], [1.114, 9.382, 2.651], [9.144, 8.548, 1.118], [7.734, 0.586, 5.834], [2.877, 9.646, 8.634], [9.191, 10.791, 3.241], [1.798, 4.858, 3.696], [2.474, 4.557, 9.312], [8.737, 1.199, 8.883], [5.396, 2.284, 6.3], [6.559, 3.77, 4.043], [10.314, 6.65, 3.779], [7.726, 8.706, 8.647], [1.848, 6.86, 7.678], [4.964, 0.89, 3.286], [5.707, 3.504, 9.299], [8.832, 4.414, 9.483], [0.002, 1.769, 5.067], [5.063, 7.612, 8.858], [9.978, 3.759, 2.545], [3.798, 5.281, 6.148]]}}, "structure_relaxed_by_dft": {"cubic_cell_side_angstrom": 10.785, "positions_angstrom": {"O": [[2.479, 1.236, 0.722], [5.729, 5.298, 2.882], [9.599, 0.213, 5.185], [0.603, 3.024, 3.83], [1.701, 9.237, 10.371], [3.995, 8.951, 4.414], [8.088, 9.328, 2.612], [8.681, 2.487, 10.383], [0.345, 5.349, 2.47], [0.257, 0.36, 2.388], [3.958, 3.876, 10.397], [4.806, 0.623, 5.271], [7.037, 9.888, 10.123], [5.594, 2.592, 2.474], [0.241, 7.776, 7.371], [4.946, 5.992, 7.854], [7.265, 4.11, 8.223], [8.24, 5.121, 5.829], [1.043, 10.224, 7.729], [5.285, 10.56, 1.748], [2.905, 0.669, 3.347], [3.464, 9.617, 6.799], [5.885, 7.928, 2.783], [1.136, 9.463, 4.747], [2.297, 5.045, 7.352], [3.615, 6.185, 1.534], [8.049, 3.846, 2.549], [6.106, 7.276, 5.511], [2.839, 8.63, 1.954], [9.315, 7.971, 5.271], [5.4, 4.256, 5.748], [10.735, 7.868, 2.114], [6.003, 1.823, 10.443], [8.397, 6.505, 3.245], [10.282, 2.57, 6.849], [7.496, 7.435, 0.629], [9.657, 10.13, 0.137], [10.608, 0.982, 9.372], [2.954, 3.631, 2.637], [9.296, 9.673, 7.919], [1.645, 6.001, 10.43], [3.087, 7.665, 8.849], [3.079, 6.095, 4.492], [4.858, 2.015, 8.112], [1.766, 1.364, 5.969], [8.517, 1.253, 1.943], [7.0, 9.744, 5.132], [10.03, 7.628, 10.146], [2.023, 2.734, 8.846], [7.266, 2.383, 5.343], [3.986, 10.754, 9.73], [4.836, 8.135, 10.721], [0.286, 2.855, 1.161], [7.898, 6.982, 7.808], [0.166, 5.662, 5.403], [6.403, 4.385, 0.436], [7.345, 0.885, 7.732], [10.149, 5.036, 8.165], [5.866, 9.225, 7.911], [9.127, 5.204, 0.465]], "Sn": [[4.037, 7.307, 3.217], [2.889, 7.581, 0.138], [10.771, 6.291, 0.701], [10.495, 9.4, 6.191], [2.812, 10.595, 5.158], [0.99, 1.493, 7.827], [10.104, 1.227, 0.621], [5.276, 9.192, 5.975], [5.817, 0.378, 9.01], [7.176, 2.488, 1.128], [4.505, 4.29, 1.553], [7.438, 5.684, 1.67], [6.595, 5.64, 6.86], [10.724, 9.357, 9.388], [9.571, 6.402, 6.783], [7.489, 8.05, 4.122], [1.745, 2.021, 2.379], [6.311, 9.024, 1.072]], "Zn": [[3.5, 10.441, 0.976], [8.369, 3.298, 6.68], [3.431, 1.929, 9.956], [0.6, 4.279, 6.778], [1.115, 9.375, 2.655], [9.142, 8.544, 1.108], [7.722, 0.581, 5.826], [2.879, 9.646, 8.627], [9.186, 10.784, 3.241], [1.784, 4.844, 3.719], [2.474, 4.563, 9.301], [8.75, 1.191, 8.864], [5.401, 2.286, 6.292], [6.552, 3.779, 4.043], [10.31, 6.65, 3.782], [7.722, 8.706, 8.652], [1.854, 6.867, 7.672], [4.956, 0.898, 3.292], [5.699, 3.515, 9.288], [8.823, 4.408, 9.479], [10.782, 1.761, 5.056], [5.062, 7.619, 8.847], [9.959, 3.76, 2.546], [3.807, 5.298, 6.147]]}}, "run_times": ["melt and quench on the learned potential PET-MAD-S 1.6 (with VASP's single points, to correct its pressure), 5 runs (102 atoms): 2,149 to 5,215 s each on 16 vCPUs (AMD EPYC, Intel Xeon).", "r²SCAN+rVV10 relaxation in VASP, 6 runs (100 to 102 atoms): 618 to 1,327 s each on 16 vCPUs (AMD EPYC, Intel Xeon).", "r²SCAN response to a field in VASP, 4 runs (100 to 102 atoms): 2,209 to 3,802 s each on 16 vCPUs (AMD EPYC, Intel Xeon).", "r²SCAN+rVV10 force constants in VASP, 4 runs (100 to 102 atoms): 1,470 to 3,248 s each on 16 vCPUs (AMD EPYC, Intel Xeon).", "r²SCAN+rVV10 elastic constants in VASP, 6 runs (100 to 102 atoms): 1,723 to 3,597 s each on 16 vCPUs (AMD EPYC, Intel Xeon).", "HSE06 levels in VASP, 4 runs (100 to 102 atoms): 259 to 473 s each on 16 vCPUs (AMD EPYC).", "r²SCAN optical spectrum in VASP, 4 runs (100 to 102 atoms): 1,367 to 3,018 s each on 16 vCPUs (AMD EPYC).", "melt and quench on the learned potential PET-MAD-S 1.6 (100 atoms): 2,194 s on 16 vCPUs (Intel Xeon)."]}